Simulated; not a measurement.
{"formula": "VFe4Zn", "space_group": "F-43m", "property": "plasma frequency and Fermi velocity", "method": {"name": "r²SCAN", "program": "The DFT code and BoltzTraP2 26.3.1", "known_error": "In our tests on 28 metals, its plasma frequencies missed the measured ones by 13% in the median and were mostly too high, most of all in the magnets Fe and FeSn, at 1.7 and 2.6 times the measured."}, "notes": ["BoltzTraP2 interpolated the bands from 104 irreducible k-points. The sums over the Fermi surface are at 300 K, without spin–orbit coupling. The plasma frequency is Drude's, unscreened. All electrons are taken to have one mean free path λ, which isn't calculated. Correlations that make electrons heavier are left out.", "These are the figures of the magnetic order that is given, and can change much with that order.", "The remaining notes are on the crystal's structure and ground state.", "r²SCAN puts the magnetic metals Cr, Fe and Co too low in energy beside many of their compounds, so one that has been made can seem unstable, most of all where that element is among its competing phases.", "r²SCAN can give a metal moments that are too large, or that the real one lacks, and can choose the wrong order."], "structure": {"cell": {"a": 6.729}, "sites": [["V", "4a", 0, 0, 0], ["Fe", "16e", 0.6242, 0.6242, 0.6242], ["Zn", "4c", 0.25, 0.25, 0.25]], "relaxed_in": "r²SCAN", "starting_structure": "a calculated one from the Alexandria database"}, "values": {"plasma_frequency_eV": 3.66, "rms_fermi_velocity_1e5_m_per_s": 4.44, "resistivity_times_mean_free_path_1e-16_ohm_m2": 17.9, "spin_polarisation_of_current_percent": 58}, "ground_state": {"method": "r²SCAN", "program": "dft", "energy_above_hull_meV_per_atom": 114, "magnetic_order": "ferrimagnetic"}, "notes_on_the_results": {"notes": ["The mean plasma frequency is 3.26 eV for the majority spin and 1.67 eV for the minority spin, which add in squares. In these sums the two spins have 0.18 and 0.15 states per eV and atom, with root-mean-square velocities of 5.42 and 2.96 × 10⁵ m/s. With one relaxation time, the current's spin polarisation is 58%, in favour of the majority spin."]}, "run_times": {"this_property": ["r²SCAN single point with band energies, 2 runs (6 atoms, 11×11×11 k-mesh, spin-polarised): 19 s (bands at 45 k-points) and 24 s (bands at 104 k-points) on 4 vCPUs (AMD EPYC).", "r²SCAN single point with band energies (6 atoms, 11×11×11 k-mesh, bands at 320 k-points, spin-polarised): 23 s on 16 vCPUs (AMD EPYC).", "BoltzTraP2, band interpolation and Boltzmann transport, 2 runs (6 atoms): 10 s (11 bands, 104 irreducible k-points) and 11 s (10 bands, 45 irreducible k-points) on 4 vCPUs (Intel Xeon).", "Together these used 10 vCPU-minutes."]}}